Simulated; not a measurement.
{"formula": "K2Be(C2O4)2", "space_group": "Pnma", "property": "relaxed structure and formation energy", "method": {"name": "r²SCAN", "program": "dft", "known_error": "On oxides and halides in our tests, it missed measured formation enthalpies by 0.07 eV per atom and volumes by 1% on average. Its competing phases and elements may have used any of our builds. Put on one zero, their energies agreed within 0.13 meV per atom in nine of ten, but about one magnetic run in fifty ended in another state."}, "notes": ["A learned potential took the relaxation's first steps, and DFT finished it. No distortion of lower symmetry was looked for, except any that an order of spins or orbitals brings, so the crystal may be unstable against one.", "The hull is built from a list of measured and predicted phases of these elements, in the same method. Most of those were relaxed by a learned potential and then loosely by DFT, which in a few left the potential's cell as it was.", "A label such as C1 counts that element's sites, in the structure's order.", "The formation energy is relative to bcc K, hcp Be, graphite and O₂ molecules.", "Our list of phases has no other structure of this formula, so none was compared.", "The gap in r²SCAN is typically 20 to 30% too narrow, by our tests."], "structure": {"cell": {"a": 13.329, "b": 8.903, "c": 6.63}, "sites": [["K", "8d", 0.1044, 0.0019, 0.1887], ["Be", "4c", 0.2443, 0.25, 0.9221], ["C", "4c", 0.0907, 0.25, 0.7373], ["C", "4c", 0.1801, 0.25, 0.5863], ["C", "8d", 0.1436, 0.6627, 0.6775], ["O", "4c", 0.0032, 0.25, 0.6817], ["O", "4c", 0.1224, 0.25, 0.9217], ["O", "4c", 0.1681, 0.25, 0.4034], ["O", "4c", 0.2649, 0.25, 0.6807], ["O", "8d", 0.092, 0.5878, 0.7918], ["O", "8d", 0.2037, 0.6106, 0.5407]], "relaxed_in": "r²SCAN", "before_relaxation": {"source": "a measured one from the Crystallography Open Database", "space_group": "Pnma", "cell": {"a": 13.355, "b": 8.917, "c": 6.621}, "sites": [["K", "8d", 0.1047, 0.0023, 0.1892], ["Be", "4c", 0.2452, 0.25, 0.9232], ["C", "4c", 0.0919, 0.25, 0.7381], ["C", "4c", 0.1803, 0.25, 0.5876], ["C", "8d", 0.1426, 0.6633, 0.6774], ["O", "4c", 0.0047, 0.25, 0.6828], ["O", "4c", 0.1233, 0.25, 0.9231], ["O", "4c", 0.1682, 0.25, 0.4062], ["O", "4c", 0.2653, 0.25, 0.6818], ["O", "8d", 0.091, 0.5892, 0.7911], ["O", "8d", 0.2028, 0.6111, 0.5411]]}}, "values": {"formation_energy_eV_per_atom": -1.701, "energy_above_hull_meV_per_atom": 51, "cohesive_energy_eV_per_atom": 5.61, "band_gap_eV": 3.95, "gap_is_direct": true, "least_direct_gap_eV": 3.95, "density_g_per_cm3": 2.22, "volume_Å3_per_atom": 13.11, "magnetic_order": "none", "dimensions_of_bonding": 3, "is_polar": false, "nearest_neighbours_Å": {"C–O": 1.22, "Be–O": 1.62, "K–O": 2.73}, "neighbours": {"K": "8 O at 2.73 to 2.91 Å", "Be": "4 O at 1.62 Å [BeO₄ tetrahedron, angles 100 to 115°]", "C1, C2 and C3": "2 O at 1.22 to 1.30 Å (126 to 127° apart) and 1 C at 1.56 Å", "O1, O3 and O5": "1 C at 1.22 Å and 2 K at 2.73 to 2.80 Å", "O2, O4 and O6": "1 C at 1.29 to 1.30 Å, 1 Be at 1.62 Å and 2 K at 2.84 to 2.91 Å"}, "shortest_distances_of_other_pairs_Å": {"K–Be": 3.39, "K–K": 3.74}, "lowest_mixture_of_other_formulas": [{"formula": "K6Be4O(CO3)6", "space_group": "R-3", "share_of_atoms": 0.583, "formation_energy_eV_per_atom": -2.081, "structure_is_from": "the Materials Project"}, {"formula": "CO2", "space_group": "Pa-3", "share_of_atoms": 0.2, "formation_energy_eV_per_atom": -1.365, "structure_is_from": "the Materials Project"}, {"formula": "K2C2O5", "space_group": "P2_1", "share_of_atoms": 0.15, "formation_energy_eV_per_atom": -1.768, "structure_is_from": "our own calculations"}, {"formula": "C", "share_of_atoms": 0.067}], "energy_above_that_mixture_meV_per_atom": 51}, "measured": ["Measured at an unlisted temperature: a = 13.355 Å, b = 8.917 Å and c = 6.621 Å (Jaber et al., Acta Crystallographica B 34, 429, 1978; COD 2106344). The relaxed volume is 0.2% smaller. In the measured cell, the relaxed fractional coordinates put every atom within 0.03 Å of its measured place.", "Measured: volume 13.14 Å³/atom (diffraction)."], "notes_on_the_results": {"notes": ["The relaxed crystal is itself among the listed phases, one from the Materials Project, and the Materials Project or the COD lists a sample in its space group.", "No moments survive from a start with parallel spins.", "The band gap is direct, at Γ."]}, "run_times": {"relaxation_and_ground_state": ["The learned potential PET-MAD, first guess at the structure, which DFT may not use (60 atoms): 19 s on 4 vCPUs (AMD EPYC).", "r²SCAN single point, 2 runs (60 atoms): 12 s (12 k-points, spin-polarised) and 16 s (48 k-points) on 16 vCPUs (AMD EPYC).", "r²SCAN relaxation (60 atoms, 12 k-points, 6 steps): 17 s on 16 vCPUs (AMD EPYC).", "r²SCAN single point with band energies, 2 runs (60 atoms, 12 k-points): 9 s (bands at 4 k-points) and 30 s (bands at 36 k-points) on 16 vCPUs (AMD EPYC).", "Together these used 24 vCPU-minutes."]}}